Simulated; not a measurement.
{"formula": "C9H8Cl2O", "space_group": "P2_1/c", "property": "electric field gradients and quadrupole couplings", "method": {"name": "r²SCAN+rVV10", "program": "dft", "known_error": "In our tests on 74 crystals, 83 quadrupole couplings of various elements lay typically 10% from the measured ones, and within 25% four times in five, though small ones can be far off."}, "notes": ["The gradients are for atoms at rest. Vzz is the tensor's principal value of largest size. A coupling is the size of eQVzz/h, for the isotope's tabulated quadrupole moment Q (Stone, IAEA, INDC(NDS)-0833, 2021). A site's number counts its element's sites in the structure's order.", "Our tests had no ²H. Where water or a CH₃, NH₃ or NH₄ group turns, a measured coupling is an average, and can be far smaller.", "The remaining notes are on the crystal's structure and ground state.", "In a crystal of molecules, the gap in r²SCAN+rVV10 was typically 35 to 45% narrower than by G₀W₀ in our tests."], "values": {"sites": {"C1": {"Vzz_1e21_V_per_m2": 2.7, "asymmetry": 0.14}, "C2": {"Vzz_1e21_V_per_m2": 2.77, "asymmetry": 0.15}, "C3": {"Vzz_1e21_V_per_m2": 3.54, "asymmetry": 0.15}, "C4": {"Vzz_1e21_V_per_m2": 3.84, "asymmetry": 0.15}, "C5": {"Vzz_1e21_V_per_m2": 3.52, "asymmetry": 0.15}, "C6": {"Vzz_1e21_V_per_m2": 1.83, "asymmetry": 0.78}, "C7": {"Vzz_1e21_V_per_m2": 0.74, "asymmetry": 0.34}, "C8": {"Vzz_1e21_V_per_m2": 4.54, "asymmetry": 0.25}, "C9": {"Vzz_1e21_V_per_m2": -4.77, "asymmetry": 0.63}, "H1": {"Vzz_1e21_V_per_m2": 2.86, "asymmetry": 0.06, "isotope": "2H", "quadrupole_coupling_size_MHz": 0.198, "highest_NQR_line_MHz": 0.151}, "H2": {"Vzz_1e21_V_per_m2": 2.83, "asymmetry": 0.07, "isotope": "2H", "quadrupole_coupling_size_MHz": 0.196, "highest_NQR_line_MHz": 0.15}, "H3": {"Vzz_1e21_V_per_m2": 2.82, "asymmetry": 0.04, "isotope": "2H", "quadrupole_coupling_size_MHz": 0.195, "highest_NQR_line_MHz": 0.149}, "H4": {"Vzz_1e21_V_per_m2": 2.79, "asymmetry": 0.08, "isotope": "2H", "quadrupole_coupling_size_MHz": 0.193, "highest_NQR_line_MHz": 0.148}, "H5": {"Vzz_1e21_V_per_m2": 2.76, "asymmetry": 0.03, "isotope": "2H", "quadrupole_coupling_size_MHz": 0.191, "highest_NQR_line_MHz": 0.144}, "H6": {"Vzz_1e21_V_per_m2": 2.79, "asymmetry": 0.04, "isotope": "2H", "quadrupole_coupling_size_MHz": 0.193, "highest_NQR_line_MHz": 0.147}, "H7": {"Vzz_1e21_V_per_m2": 2.75, "asymmetry": 0.04, "isotope": "2H", "quadrupole_coupling_size_MHz": 0.19, "highest_NQR_line_MHz": 0.144}, "H8": {"Vzz_1e21_V_per_m2": 2.55, "asymmetry": 0.03, "isotope": "2H", "quadrupole_coupling_size_MHz": 0.176, "highest_NQR_line_MHz": 0.133}, "O": {"Vzz_1e21_V_per_m2": -17.5, "asymmetry": 0.23, "isotope": "17O", "quadrupole_coupling_size_MHz": 10.9, "highest_NQR_line_MHz": 3.22}, "Cl1": {"Vzz_1e21_V_per_m2": 37.7, "asymmetry": 0.06, "Vzz_axis": "towards a neighbouring C", "isotope": "35Cl", "quadrupole_coupling_size_MHz": 74.4, "highest_NQR_line_MHz": 37.2}, "Cl2": {"Vzz_1e21_V_per_m2": 37.4, "asymmetry": 0.04, "Vzz_axis": "towards a neighbouring C", "isotope": "35Cl", "quadrupole_coupling_size_MHz": 73.9, "highest_NQR_line_MHz": 37.0}}}, "structure": {"cell": {"a": 6.436, "b": 9.8, "c": 13.99, "beta": 94.14}, "sites": [["C", "4e", 0.0233, -0.0122, 0.1545], ["C", "4e", 0.0748, 0.7474, 0.6136], ["C", "4e", 0.0998, 0.217, 0.34], ["C", "4e", 0.1398, 0.6113, 0.6105], ["C", "4e", 0.148, 0.0469, 0.7964], ["C", "4e", 0.2113, 0.1835, 0.7929], ["C", "4e", 0.3288, 0.5709, 0.5615], ["C", "4e", 0.3905, 0.2289, 0.7417], ["C", "4e", 0.4685, 0.1334, 0.6648], ["H", "4e", 0.0696, 0.094, 0.1507], ["H", "4e", 0.1637, 0.6743, 0.0798], ["H", "4e", 0.1498, 0.1116, 0.3376], ["H", "4e", 0.2335, 0.5334, 0.2634], ["H", "4e", 0.2834, -0.0254, -0.0083], ["H", "4e", 0.4288, 0.6581, 0.5492], ["H", "4e", 0.4183, 0.4938, 0.6031], ["H", "4e", 0.4729, 0.0265, 0.685], ["O", "4e", 0.471, 0.1596, 0.2545], ["Cl", "4e", 0.2786, 0.6772, 0.8657], ["Cl", "4e", 0.2829, 0.1494, 0.5628]], "relaxed_in": "r²SCAN+rVV10", "starting_structure": "a measured one from the Crystallography Open Database"}, "ground_state": {"method": "r²SCAN+rVV10", "program": "dft", "energy_above_hull_meV_per_atom": 204, "magnetic_order": "none"}, "notes_on_the_results": {"notes": ["By Löwdin's projections, Cl1's p orbital along the axis of Vzz holds 1.25 electrons, and the two across it 1.95 each on average; Cl2's p orbital along the axis of Vzz holds 1.25 electrons, and the two across it 1.95 each on average. These counts move charge from anions to cations, so they compare only between sites with like neighbours, and to about 0.03 electron. In our tests such counts followed large changes of a gradient, but not always those of about 10%.", "The remaining notes are on the crystal's structure and ground state.", "Its volume ends 8% smaller than in the measured structure from which it began. The calculation leaves out thermal and zero-point expansion."]}, "run_times": {"this_property": ["r²SCAN+rVV10 single point with electric field gradients (80 atoms, 48 k-points): 29 s on 16 vCPUs (Intel Xeon).", "r²SCAN+rVV10 single point (80 atoms, 48 k-points): 77 s on 16 vCPUs (Intel Xeon).", "Together these used 28 vCPU-minutes."]}}